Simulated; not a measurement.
{"formula": "SrRh(PO4)2", "space_group": "C2/m", "property": "lattice thermal conductivity", "of": {"temperature_K": 300}, "method": {"name": "harmonic phonons by finite displacements in r²SCAN", "program": "Our DFT code for the forces and phonopy 4.13 for the interpolation, with our own scripts for the force constants and sums", "known_error": "In our tests of r²SCAN, 11 of 136 crystals with a measured structure had an imaginary mode, and in 7 crystals whose lowest mode was at 20i to 73i cm⁻¹, VASP's lay within 9 cm⁻¹ of it."}, "notes": ["Wavevectors q are in the reciprocal axes of the conventional cell.", "The remaining notes are on the crystal's structure and ground state.", "r²SCAN can choose the wrong magnetic order, or give one to a crystal that really has none."], "caution": "Some of these results are doubtful; see the notes after them.", "structure": {"cell": {"a": 7.87, "b": 5.214, "c": 7.436, "beta": 94.79}, "sites": [["Sr", "2a", 0, 0, 0], ["Rh", "2c", 0, 0, 0.5], ["P", "4i", 0.3722, 0, 0.712], ["O", "4i", 0.2444, 0, 0.5418], ["O", "4i", 0.3039, 0, 0.8953], ["O", "8j", 0.0162, 0.2555, 0.3007]], "relaxed_in": "r²SCAN", "starting_structure": "a calculated one from the Alexandria database"}, "values": {"conductivity_W_per_m_K": null}, "ground_state": {"method": "r²SCAN", "program": "our DFT code", "energy_above_hull_meV_per_atom": 28, "magnetic_order": "antiferromagnetic"}, "notes_on_the_results": {"notes": ["No conductivity was calculated, since the Boltzmann equation needs every phonon to be real.", "With so small a gap the electrons are smeared by 0.15 eV, as a metal's are, which can put some of them across it.", "There are imaginary modes at 2 of the 6 wavevectors that were calculated. The lowest calculated mode is 55i cm⁻¹ at q = (0, 0, 1/2). It has 53% of its kinetic energy on Sr and 47% on O. So the crystal would distort at 0 K, unless zero-point motion prevents it. Heat can make such a structure stable, which harmonic phonons can't show.", "The remaining notes are on the crystal's structure and ground state.", "Without a U, the gap in r²SCAN of a compound with moments on an open d shell can be several times too narrow.", "The ground state leaves out spin–orbit coupling, which is strong on Rh, and can change or remove the moments, and with them the order and any gap."]}, "run_times": {"this_property": ["Our DFT code, r²SCAN single point, 145 runs (spin-polarised): from 31 s (24 atoms, 240 k-points) to 6.5 min (48 atoms, 120 k-points) on 16 vCPUs, summing to 5.6 h.", "phonopy, phonon spectrum and thermal properties from given force constants (12 atoms): 3 s on 4 vCPUs (AMD EPYC).", "phonopy, phonon density of states from given force constants (12 atoms): 2 s on 4 vCPUs (AMD EPYC).", "Together these used 90 vCPU-hours."]}}